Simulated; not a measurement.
{"formula": "SnTa2O6", "space_group": "C2/m", "property": "electric field gradients and quadrupole couplings", "method": {"name": "r²SCAN", "program": "dft", "known_error": "In our tests on 74 crystals, 83 quadrupole couplings of various elements lay typically 10% from the measured ones, and within 25% four times in five, though small ones can be far off."}, "notes": ["The gradients are for atoms at rest. Vzz is the tensor's principal value of largest size. A coupling is the size of eQVzz/h, for the isotope's tabulated quadrupole moment Q (Stone, IAEA, INDC(NDS)-0833, 2021). A site's number counts its element's sites in the structure's order.", "Spin–orbit coupling is left out, which can move the gradients at and beside Sn and Ta. In our tests it moved some heavy elements' by next to nothing, and Bi's in Bi₂Se₃ by over half.", "The remaining notes are on the crystal's structure and ground state.", "The gap in r²SCAN is typically 20 to 30% too narrow, by our tests."], "caution": "Some of these results are doubtful; see the notes after them.", "structure": {"cell": {"a": 9.992, "b": 3.847, "c": 7.475, "beta": 114.89}, "sites": [["Sn", "2a", 0, 0, 0], ["Ta", "4i", 0.1765, 0, 0.6187], ["O", "4i", 0.0126, 0, 0.6768], ["O", "4i", 0.3002, 0, 0.4361], ["O", "4i", 0.3273, 0, 0.8654]], "relaxed_in": "r²SCAN", "starting_structure": "a calculated one from the Open Quantum Materials Database"}, "values": {"sites": {"Sn": {"Vzz_1e21_V_per_m2": 3.92, "asymmetry": 0.21}, "Ta": {"Vzz_1e21_V_per_m2": -14.0, "asymmetry": 0.22, "isotope": "181Ta", "quadrupole_coupling_size_MHz": 1072, "highest_NQR_line_MHz": 229}, "O1": {"Vzz_1e21_V_per_m2": -1.12, "asymmetry": 0.01, "Vzz_axis": "at 26° to its shortest bond (to Ta)", "isotope": "17O", "quadrupole_coupling_size_MHz": 0.694, "highest_NQR_line_MHz": 0.208}, "O2": {"Vzz_1e21_V_per_m2": -4.09, "asymmetry": 0.71, "Vzz_axis": "at 87° to its shortest bond (to Ta)", "isotope": "17O", "quadrupole_coupling_size_MHz": 2.53, "highest_NQR_line_MHz": 0.702}, "O3": {"Vzz_1e21_V_per_m2": 2.78, "asymmetry": 0.95, "Vzz_axis": "along b", "isotope": "17O", "quadrupole_coupling_size_MHz": 1.72, "highest_NQR_line_MHz": 0.459}}}, "ground_state": {"method": "r²SCAN", "program": "dft", "energy_above_hull_meV_per_atom": 108, "magnetic_order": "none"}, "notes_on_the_results": {"notes": ["By Löwdin's projections, O1's p orbital along the axis of Vzz holds 1.65 electrons, and the two across it 1.64 each on average; O2's p orbital along the axis of Vzz holds 1.74 electrons, and the two across it 1.64 each on average; O3's p orbital along the axis of Vzz holds 1.58 electrons, and the two across it 1.65 each on average. These counts move charge from anions to cations, so they compare only between sites with like neighbours, and to about 0.03 electron. In our tests an imbalance of under 0.2 electron followed the gradient poorly.", "Where the asymmetry is near 1, Vzz's sign and axis say little.", "The remaining notes are on the crystal's structure and ground state.", "The crystal lies 108 meV per atom above another structure of this formula, one from the Materials Project in space group C2/c."]}, "run_times": {"this_property": ["r²SCAN single point with electric field gradients (9 atoms, 288 k-points): 15 s on 4 vCPUs (AMD EPYC).", "r²SCAN single point (9 atoms, 288 k-points): 14 s on 4 vCPUs (AMD EPYC).", "Together these used 1.9 vCPU-minutes."]}}